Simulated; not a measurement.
{"formula": "SrMgF4", "space_group": "Cmcm", "property": "Seebeck coefficient against doping and temperature", "of": {"carriers": "electrons"}, "method": {"name": "Boltzmann equation at a constant relaxation time, on HSE06's bands with spin–orbit coupling, as our own script fitted them to its levels and r²SCAN's", "program": "The DFT code and BoltzTraP2 26.3.1", "known_error": "In our only tests with gaps over 1 eV in r²SCAN, on three oxides and TiCoSb, whose gaps reach 2.2 eV, it fell short of all 14 measured coefficients, typically by a third."}, "notes": ["BoltzTraP2 interpolated the bands from 134 k-points that symmetry leaves distinct, and misses further points near the edges by about 1 meV.", "Each mass is that of one parabolic band with as many electrons and the same conductivity or Seebeck coefficient.", "The values without an axis are for grains of all orientations side by side.", "While one sign of carrier conducts, the coefficient depends on how the relaxation time changes with energy, and not on its length. The second set of values has scattering in proportion to the density of states, which in doped crystals missed measurements by more, nearly always falling short, and sometimes had the wrong sign.", "The highest power factor is sought among the dopings of 10¹⁷ to 10²¹ per cm³ that give the coefficient the carriers' own sign, and leave the Fermi level within 0.5 eV of the gap.", "Doping only moves the Fermi level in the static crystal's bands, which is crude at 10²¹ per cm³. Phonon drag and polarons are left out, and whether the crystal can be so doped or so heated isn't calculated.", "The remaining notes are on the crystal's structure and ground state.", "A real form can lie above another if it is made at high pressure or temperature. DFT can also misrank two forms, as r²SCAN puts rutile above anatase, and hcp Co above bcc.", "The gap of a halide in r²SCAN is typically 25 to 35% too narrow, by our tests."], "caution": "Some of these results are doubtful; see the notes after them.", "values": {"net_doping_per_cm3": [1e+18, 1e+19, 1e+20, 1e+21], "seebeck_coefficient_microvolt_per_K": {"300 K": [-422, -230, -78, null], "600 K": [-512, -316, -138, null], "900 K": [-565, -368, -181, null]}, "seebeck_coefficient_with_scattering_by_density_of_states_microvolt_per_K": {"300 K": [-373, -186, -52, null], "600 K": [-464, -270, -100, null], "900 K": [-516, -320, -138, null]}, "seebeck_coefficient_by_axis_microvolt_per_K": {"a": {"300 K": [-423, -231, -78, null], "600 K": [-513, -317, -138, null], "900 K": [-566, -369, -182, null]}, "b": {"300 K": [-422, -230, -78, null], "600 K": [-512, -316, -138, null], "900 K": [-565, -368, -181, null]}, "c": {"300 K": [-422, -230, -78, null], "600 K": [-512, -316, -138, null], "900 K": [-565, -368, -182, null]}}, "conductivity_over_relaxation_time_1e18_per_ohm_m_s": {"300 K": [0.048, 0.48, 4.7, null], "600 K": [0.047, 0.47, 4.6, null], "900 K": [0.046, 0.46, 4.5, null]}, "conductivity_over_relaxation_time_by_axis_1e18_per_ohm_m_s": {"a": {"300 K": [0.045, 0.45, 4.4, null], "600 K": [0.044, 0.44, 4.3, null], "900 K": [0.043, 0.43, 4.2, null]}, "b": {"300 K": [0.053, 0.53, 5.1, null], "600 K": [0.052, 0.52, 5.0, null], "900 K": [0.05, 0.5, 4.9, null]}, "c": {"300 K": [0.047, 0.47, 4.5, null], "600 K": [0.046, 0.46, 4.5, null], "900 K": [0.045, 0.45, 4.4, null]}}, "fermi_level_above_the_conduction_band_bottom_eV": {"300 K": [-0.06, 0.01, 0.13, null], "600 K": [-0.18, -0.05, 0.11, null], "900 K": [-0.32, -0.13, 0.08, null]}, "conductivity_mass_in_electron_masses": {"300 K": [0.58, 0.58, 0.6, null], "600 K": [0.6, 0.6, 0.61, null], "900 K": [0.61, 0.61, 0.62, null]}, "seebeck_mass_in_electron_masses": {"300 K": [0.58, 0.58, 0.58, null], "600 K": [0.58, 0.58, 0.58, null], "900 K": [0.58, 0.58, 0.59, null]}, "highest_power_factor_over_relaxation_time_1e10_W_per_m_K2_s": {"300 K": 3.2, "600 K": 8.8, "900 K": 16}, "doping_at_that_power_factor_per_cm3": {"300 K": 4e+19, "600 K": 1e+20, "900 K": 2e+20}, "seebeck_coefficient_at_that_power_factor_microvolt_per_K": {"300 K": -129, "600 K": -135, "900 K": -138}, "gap_of_these_bands_eV": 8.68}, "structure": {"cell": {"a": 4.031, "b": 14.581, "c": 5.511}, "sites": [["Sr", "4c", 0, 0.3358, 0.25], ["Mg", "4c", 0, 0.0904, 0.25], ["F", "4a", 0, 0, 0], ["F", "4c", 0, 0.6, 0.25], ["F", "8f", 0, 0.1873, 0.0014]], "relaxed_in": "r²SCAN", "starting_structure": "a calculated one from the Materials Project"}, "ground_state": {"method": "r²SCAN", "program": "dft", "energy_above_hull_meV_per_atom": 54, "magnetic_order": "none"}, "notes_on_the_results": {"notes": ["The bands are r²SCAN's, corrected by a fit to HSE06's own levels at 42 k-points. Near the edges the fit misses a point that is left out of it by about 2 meV, on average.", "The bands have a gap of 8.68 eV, against a gap of 7.36 eV in r²SCAN with spin–orbit coupling.", "Within 0.3 eV of their bottom, the conduction bands have minima at Γ (one valley).", "A null Seebeck coefficient at one doping is where the Fermi level would lie over 0.5 eV beyond the gap, which wasn't calculated.", "The remaining notes are on the crystal's structure and ground state.", "Another structure of this formula, a measured one (COD 2012071) in space group P2_1, lies 38 meV per atom below the crystal."]}, "run_times": {"this_property": ["r²SCAN+SOC single point with band energies, 4 runs (12 atoms, 60 k-points): from 10 s (bands at 12 k-points) to 18 s (bands at 91 k-points) on 16 vCPUs (AMD EPYC), summing to 53 s.", "r²SCAN+SOC single point with band energies (12 atoms, 60 k-points, bands at 3 k-points): 14 s on 4 vCPUs (AMD EPYC).", "Gaussian-process model of a hybrid's correction to the bands, 3 runs: 1 to 2 s each on 4 vCPUs (AMD EPYC), summing to 5 s.", "HSE06+SOC single point with band energies, 2 runs (12 atoms, 36 k-points, light settings): 48 s (bands at 12 k-points) and 70 s (bands at 18 k-points) on 16 vCPUs (AMD EPYC).", "BoltzTraP2, band interpolation and Boltzmann transport (12 atoms, 14 bands, 134 irreducible k-points): 8 s on 4 vCPUs (AMD EPYC).", "BoltzTraP2, band interpolation and search for valleys (12 atoms, 14 bands, 134 irreducible k-points): 3 s on 4 vCPUs (AMD EPYC).", "Together these used 48 vCPU-minutes."]}}